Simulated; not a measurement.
{"formula": "ScPd6Cu5", "space_group": "Cmmm", "property": "electric field gradients and quadrupole couplings", "method": {"name": "r²SCAN", "program": "dft", "known_error": "In our tests on 74 crystals, 83 quadrupole couplings of various elements lay typically 10% from the measured ones, and within 25% four times in five, though small ones can be far off."}, "caution": "Some of these results are doubtful; see the notes after them.", "structure": {"cell": {"a": 4.251, "b": 12.723, "c": 6.124}, "sites": [["Sc", "2a", 0, 0, 0], ["Pd", "4l", 0, 0.5, 0.259], ["Pd", "8n", 0, 0.1699, 0.2552], ["Cu", "2d", 0, 0, 0.5], ["Cu", "4i", 0, 0.3327, 0], ["Cu", "4j", 0, 0.3357, 0.5]], "relaxed_in": "r²SCAN", "starting_structure": "a calculated one from the Alexandria database"}, "values": {"sites": null}, "ground_state": {"method": "r²SCAN", "program": "dft", "energy_above_hull_meV_per_atom": 15, "magnetic_order": "none"}, "notes_on_the_results": {"notes": ["The gradients are for atoms at rest. Vzz is the tensor's principal value of largest size, in 10²¹ V/m², and η its asymmetry. C_Q is the size of eQVzz/h, for ⁶³Cu, which has spin 3/2 and Q = −220 mb (Stone, IAEA, INDC(NDS)-0833, 2021). A site's number counts its element's sites in the structure's order. None is given as a value, since a gradient at Cu didn't settle.", "At Cu1, Vzz = +1.53 along c and η = 0.11, so ⁶³Cu has C_Q = 8.13 MHz and its NQR line at 4.07 MHz. A coarser mesh of k-points changes it by 5%.", "At Cu2, Vzz = −0.84 along c and η = 0.34, so ⁶³Cu has C_Q = 4.48 MHz and its NQR line at 2.28 MHz. A coarser mesh of k-points changes it by 9%.", "The gradient at Cu3 didn't settle, since its Vzz of about +0.15 changes by 0.08 on a coarser mesh of k-points.", "By Löwdin's projections, Cu1's d orbitals hold 9.79 electrons, and dxy + dx²−y² − (dxz + dyz)/2 − dz² is +0.03, with z along the axis of Vzz; Cu2's d orbitals hold 9.77 electrons, and dxy + dx²−y² − (dxz + dyz)/2 − dz² is −0.01, with z along the axis of Vzz. These counts move charge from anions to cations, so they compare only between sites with like neighbours, and to about 0.03 electron. A positive imbalance makes Vzz more positive, but uneven p orbitals, which aren't counted, often outweigh it.", "Vzz at other sites: Sc +0.10, Pd1 −5.85, Pd2 +4.94.", "At another element's site that isn't called unsure, a coarser mesh of k-points may change the gradient by up to a quarter, or by 0.04 × 10²¹ V/m² where it is small."]}, "run_times": {"this_property": ["r²SCAN single point with electric field gradients (12 atoms, 1,050 k-points): 13 s on 16 vCPUs (AMD EPYC).", "r²SCAN single point with electric field gradients (12 atoms, 540 k-points): 56 s on 4 vCPUs (Intel Xeon).", "r²SCAN single point (12 atoms, 540 k-points): 1.8 min on 4 vCPUs (Intel Xeon).", "Together these used 14 vCPU-minutes."]}}